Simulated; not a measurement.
{"formula": "Ba4Mn3O10", "space_group": "Cmce", "property": "barrier to an ion's migration", "of": {"ion": "Ba", "charge": 2, "mechanism": "vacancy", "path": "the easiest"}, "method": {"name": "HSE06 in a supercell, on paths from nudged elastic bands in the learned potential PET-OMat", "program": "The DFT code, with UPET 0.3.1 and ASE 3.30 for the paths", "known_error": "In our tests on 21 barriers of charged defects in insulators, nearly all of them vacancies, HSE06 missed the measured one by 0.16 eV on average and was too low in 17, where r²SCAN missed by 0.13 eV; none of those tests was on a magnet."}, "notes": ["The barrier is the least energy, above the lowest form of one isolated vacancy, at which the hops that were found join into an endless path. The energy to make the vacancy, its binding to other defects, and zero-point motion are left out.", "The potential's own figures and the size corrections come from structures that the learned potential PET-OMat relaxed and DFT didn't. The potential was trained on PBE, and has no notion of charge.", "Each energy has its own size correction, for the strain between the defect and its periodic copies, which the potential finds in a cell of 306 atoms.", "HSE06 samples the supercell's whole zone with one special k-point.", "An element's sites are numbered in the order in which the structure lists them.", "The search follows a limited number of forms and hops, and can miss a lower path.", "Fixed settings of the search for hops, unless a run says otherwise: BFGS relaxes the defect's forms to 0.015 eV/Å or for 150 steps, whichever comes first. Each hop is first relaxed halfway along, in up to 5 of the roomiest ways past the atoms in between. Only hops that may bear on a barrier, and a few more, get a band, by one of those ways. Another way gets one only if its middle lies below that band's top, so a lower way can be missed. A band starts with 5 to 9 images between its ends, and has springs of 1 eV/Å² and the improved tangent. FIRE moves it to 0.3 eV/Å or for 25 steps, and then, with its top image climbing and looser limits for the others, to 0.04 eV/Å or for 80 steps. A band that passes a resting place is split there. A top image that hasn't settled is then moved on its own, by BFGS. A hop is given up if its ends relax to other places, if over 0.12 eV/Å is left on its top image, or if an atom jumps over 2.2 Å between images. In a larger cell BFGS relaxes each form and saddle to 0.01 eV/Å or for 110 steps, with a saddle kept from moving along its unstable mode, or along its band if none is found. It counts as lost there if its fastest atom's distance to one of its 4 nearest neighbours changes by over 0.3 Å. Any band still running 120 minutes into the search is stopped, and so is any relaxation at 180 minutes.", "Fixed settings of the denser bands in PET-OMat: up to 12 hops that still have no saddle, and may decide the easiest path or the barrier that was asked for, get such bands from two starts, and keep the lower. Those have 7 to 35 images between their ends, whatever number the run has set, and springs of 5 eV/Å². FIRE moves them whole for up to 250 steps, and only then do their top images climb, by BFGS. They are given up 220 minutes into the search, and in this potential the search's other two limits on time are 180 minutes longer than usual.", "Fixed settings of DFT's correction of a hop: it takes up to 10 quasi-Newton steps, which start from the potential's force constants and move no atom over 0.2 Å. They end once the next is predicted to change the energy by under 0.02 eV, or 0.06 after the last that is allowed, and that change is added. A saddle whose first forces reach 0.15 eV/Å (rms) is also tested by a step off it, if any step is left. HSE06 takes its own such steps after the semilocal functional's, from that one's geometry and force constants wherever it has settled the cell.", "The remaining notes are on the crystal's structure and ground state.", "In our tests on oxides, the gap in r²SCAN with a U missed measured ones by 0.5 eV on average, and was about as often too wide as too narrow.", "r²SCAN+U can choose the wrong magnetic order, or give one to a crystal that really has none."], "caution": "Some of these results are doubtful; see the notes after them.", "values": {"barrier_eV": 1.83, "path_crosses_the_crystal": "along a", "hops_calculated_in_DFT": [{"between": "Ba1 and Ba1", "length_Å": 3.98, "direction": "in the ac plane", "saddle_above_the_lowest_form_eV": 1.83}, {"between": "Ba1 and Ba2", "length_Å": 3.94, "saddle_above_the_lowest_form_eV": 1.92}], "neighbours_of_the_moving_ion": {"at_the_limiting_saddle": "5 O at 2.38 to 2.74 Å and 4 Mn at 3.44 to 3.80 Å", "nearest_other_atom_there": "Ba at 3.35 Å", "nearest_O_there_had_they_not_moved": "2.10 to 2.74 Å", "nearest_O_when_it_is_on_its_lattice_site": "10 at 2.63 to 2.92 Å"}, "size_correction_in_the_barrier_eV": 0.1, "by_the_learned_potential_alone": {"barrier_eV": 2.11, "energies_along_the_limiting_hop_without_size_correction_eV": [0.0, 0.38, 1.24, 1.86, 2.02, 1.89, 1.3, 0.43, 0.01], "limiting_hop_bows_by_Å": 0.7}}, "structure": {"cell": {"a": 5.692, "b": 13.131, "c": 12.782}, "sites": [["Ba", "8f", 0, 0.0385, 0.3587], ["Ba", "8f", 0, 0.2442, 0.111], ["Mn", "4a", 0, 0, 0], ["Mn", "8f", 0, 0.1239, 0.8472], ["O", "8e", 0.25, 0.383, 0.25], ["O", "8f", 0, 0.0331, 0.1447], ["O", "8f", 0, 0.2384, 0.3535], ["O", "16g", 0.2193, 0.1027, 0.9619]], "relaxed_in": "r²SCAN+U (U = 1.7 eV on Mn)", "starting_structure": "a calculated one from the Materials Project"}, "ground_state": {"method": "r²SCAN+U", "program": "dft", "energy_above_hull_meV_per_atom": 0, "magnetic_order": "antiferromagnetic"}, "notes_on_the_results": {"notes": ["The supercell has 102 atoms and repeats every 10.8 Å, with the crystal's lattice held. The vacancy is made by removing Ba²⁺, against a uniform background charge, so no polaron goes with it. The lattice is r²SCAN+U's, and HSE06's own could give another barrier. The potential has no notion of charge, so its own energies may be those of another charge.", "As the potential relaxes it, without DFT, the vacancy is lowest at Ba1. It is 0.19 eV higher at Ba2.", "For comparison, r²SCAN+U by the DFT code puts the limiting saddle 1.99 eV above the same form of the vacancy, with the same correction for the cell's size, where HSE06 has 1.83.", "The supercell's net moment is 0.0 μB with the vacancy at rest, and 0.0 at the saddle. Each was started from one pattern of spins, and other states of the spins or orbitals, which weren't searched, could shift the barrier.", "On the vacancy as r²SCAN+U had relaxed it, HSE06 found forces of 0.25 eV/Å (rms), and took 1 step, which moved atoms by up to 0.04 Å. On the saddle as r²SCAN+U had relaxed it, HSE06 found forces of 0.24 eV/Å (rms), and took 1 step, which moved atoms by up to 0.04 Å.", "Of 12 candidate hops, the potential has a finished band for 6. The search dropped 4 of the 12 beforehand, for lying over about 5 eV halfway or for sliding to another resting place. With no correction for the cell's size, it has the limiting hop's top at 2.02 eV. The lowest hops that this calculation left to the potential are one from Ba1 to Ba2, of 4.16 Å in the bc plane, with its top at 2.42 eV; one from Ba1 to Ba1, of 3.75 Å in the bc plane, at 2.57 eV; one from Ba2 to Ba2, of 4.02 Å, at 2.60 eV. Those with no finished band include one from Ba1 to Ba2, of 3.88 Å in the bc plane, whose roughly relaxed middle lies at 3.57 eV.", "HSE06's barrier was sought only for the easiest path. In the semilocal functional, the easiest path takes 1.99 eV, and joining hops into one network in all three directions takes 2.53 eV, by a calculation that rests partly on structures which only the potential relaxed.", "To the potential this lattice is squeezed, with a mean pressure of 4.7 GPa, which can shift its own values. PET-OMat learned the oxides and fluorides of Mn with a Hubbard U. PET-OMat takes no spins as input, and learned mostly from parallel ones.", "In the supercell the potential has 2.02 eV for the saddle that limits its own easiest path, and on the same structures, with no atom moved, a second potential, MACE-MPA-0, has 2.03 eV.", "The remaining notes are on the crystal's structure and ground state.", "In rougher runs, whose k-points may differ, another magnetic order lies only 2.0 meV per Mn above the one that is given, and has a gap in r²SCAN+U that is about 0.3 eV narrower."]}, "run_times": {"this_property": ["PBEsol+U single point (34 atoms, 12 k-points, spin-polarised): 26 s on 4 vCPUs (AMD EPYC).", "HSE06 single point, 10 runs (spin-polarised): from 24 s (34 atoms, 4 k-points) to 3.6 min (101 atoms, 1 k-point, charged cell) on 16 vCPUs (AMD EPYC), summing to 26 min.", "r²SCAN+U single point (34 atoms, 4 k-points, spin-polarised): 18 s on 4 vCPUs (AMD EPYC).", "r²SCAN+U single point, 8 runs (101 atoms, 1 k-point, spin-polarised, charged cell): 24 to 30 s each on 16 vCPUs (AMD EPYC), summing to 3.6 min.", "The learned potential PET-OMat, relaxations and nudged elastic bands for a vacancy's hops, then single points of the smaller cell in MACE-MPA-0 (101 atoms, at least 6 paths, minima and saddles relaxed again with 305 atoms): 6.3 min on 16 vCPUs (AMD EPYC).", "The learned potential PET-OMat, finite-difference Hessian to precondition DFT's steps, 3 runs (101 atoms): 60 s to 1.7 min each on 4 vCPUs (AMD EPYC), summing to 4.4 min.", "Together these used 10 vCPU-hours."]}}